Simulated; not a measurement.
{"formula": "C16H8F3I3N2", "space_group": "Pc", "property": "orbital make-up of the electronic states", "method": {"name": "r²SCAN+rVV10, with Löwdin's projections of the states", "program": "our DFT code", "known_error": "In our tests on 61 crystals, our DFT code and VASP agreed within 0.05 eV on a centre and 1 point on a share nine times in ten, but another choice of orbitals often changes a share by 10 to 60% of itself, and typically moves a centre by 0.1 eV, or by 0.3 for an early metal's d and 0.7 for a metal's p."}, "notes": ["Our DFT code projects the states on free atoms' orbitals, made orthogonal by Löwdin's method, and our own script averages over energy, so counts and shares are approximate.", "A shell's centre is the mean energy of the middle 80% of its filled states, over all its element's atoms, and its marks are the means around their 10% and 90% points. Its count includes its share of the bonds, so a formally empty shell has one too.", "Energies are from the valence-band top, and states are counted down to −12 eV. A shell may have gaps between its marks, so its centre is a mean and needn't be a level. Weight in a distant band can pull a mark far out, and the centre too.", "The shares of the highest filled and the lowest empty state are means over any states that are degenerate with them. Those within 0.3 eV can differ, since a flatter band nearby can outweigh that state.", "The rest of the states lies in shells that aren't named, such as most elements' outer s, or in no orbital, as between the atoms.", "These states are calculated without spin–orbit coupling, which would split I 5p.", "The remaining notes are on the crystal's structure and ground state.", "In a crystal of molecules, the gap in r²SCAN+rVV10 was typically 35 to 45% narrower than by G₀W₀ in our tests."], "caution": "Some of these results are doubtful; see the notes after them.", "structure": {"cell": {"a": 4.036, "b": 8.908, "c": 23.957, "beta": 96.66}, "sites": [["C", "2a", 0, 0.0492, 0], ["C", "2a", -0.0035, 0.0733, 0.9423], ["C", "2a", 0.028, 0.3863, 0.269], ["C", "2a", 0.0742, 0.2285, 0.4977], ["C", "2a", 0.1254, 0.0923, 0.5261], ["C", "2a", 0.1701, 0.0834, 0.2665], ["C", "2a", 0.193, 0.3597, 0.524], ["C", "2a", 0.2341, 0.3257, 0.3138], ["C", "2a", 0.2988, 0.0958, 0.5801], ["C", "2a", 0.3007, 0.1734, 0.3112], ["C", "2a", 0.4134, 0.2322, 0.6024], ["C", "2a", 0.7547, 0.2934, 0.005], ["C", "2a", 0.8782, 0.1638, 0.0318], ["C", "2a", 0.8726, 0.2075, 0.9194], ["C", "2a", 0.8916, 0.3034, 0.223], ["C", "2a", 0.9674, 0.1516, 0.2228], ["H", "2a", 0.095, -0.0099, 0.9157], ["H", "2a", 0.1516, 0.4665, 0.5025], ["H", "2a", 0.3496, -0.0063, 0.6041], ["H", "2a", 0.5541, 0.2373, 0.6439], ["H", "2a", 0.6554, 0.3832, 0.0288], ["H", "2a", 0.8726, 0.1519, 0.0767], ["H", "2a", 0.8701, 0.2297, 0.8747], ["H", "2a", 0.9372, 0.234, 0.456], ["N", "2a", 0.3605, 0.3629, 0.5754], ["N", "2a", 0.7516, 0.3159, 0.9498], ["I", "2a", 0.2796, 0.1443, 0.7654], ["I", "2a", 0.4551, 0.4657, 0.3785], ["I", "2a", 0.6249, 0.4164, 0.1551], ["F", "2a", 0.5023, 0.1104, 0.3532], ["F", "2a", 0.8455, 0.068, 0.1786], ["F", "2a", 0.9634, 0.4664, 0.7696]], "relaxed_in": "r²SCAN+rVV10", "starting_structure": "a measured one from the Crystallography Open Database"}, "values": {"filled_shells": {"C 2p": {"electrons_per_atom": 2.7, "centre_eV": -5.31, "lower_mark_eV": -10.1, "upper_mark_eV": -1.4}, "H 1s": {"electrons_per_atom": 0.7, "centre_eV": -6.2, "lower_mark_eV": -10.4, "upper_mark_eV": -3.3}, "N 2p": {"electrons_per_atom": 3.6, "centre_eV": -4.01, "lower_mark_eV": -9.8, "upper_mark_eV": -1.1}, "I 5p": {"electrons_per_atom": 4.8, "centre_eV": -1.74, "lower_mark_eV": -4.8, "upper_mark_eV": -0.4}, "F 2p": {"electrons_per_atom": 5.1, "centre_eV": -6.47, "lower_mark_eV": -9.7, "upper_mark_eV": -3.8}}, "shares_within_0.3_eV_of_the_valence_band_top_percent": {"I 5p": 68, "C 2p": 26, "F 2p": 5, "N 2p": 1, "the rest": 1}, "shares_within_0.3_eV_of_the_conduction_band_bottom_percent": {"C 2p": 68, "N 2p": 27, "I 5p": 1, "the rest": 4}, "shares_of_the_highest_filled_state_percent": {"I 5p": 67, "C 2p": 27, "F 2p": 6, "the rest": 1}, "shares_of_the_lowest_empty_state_percent": {"C 2p": 66, "N 2p": 26, "I 5p": 2, "the rest": 5}}, "ground_state": {"method": "r²SCAN+rVV10", "program": "our DFT code", "energy_above_hull_meV_per_atom": 365, "magnetic_order": "none"}, "notes_on_the_results": {"notes": ["What a shell has below the lowest energy that is counted, as in the 2s bands of N, O and F, is left out, so its count can be short. That limit may run through a band here, so the marks and centres of C 2p and H 1s may depend on it."]}, "run_times": {"this_property": ["Our DFT code, r²SCAN+rVV10 single point with density of states (64 atoms, 54 k-points, 294-point k-mesh for the density of states): 10 min on 16 vCPUs (Intel Xeon)."]}}